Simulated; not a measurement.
{"material": "CdS₀.₄₃₇₅Se₀.₃₁₂₅Te₀.₂₅/GaSb on GaSb(110)", "family": "junctions between semiconductors of different families", "design": {"substrate": "GaSb", "face": "110", "first": "CdS0.4375Se0.3125Te0.25", "second": "GaSb"}, "junction": "CdS₀.₄₃₇₅Se₀.₃₁₂₅Te₀.₂₅/GaSb on GaSb(110)", "substrate": "GaSb", "face": "110", "method": "VASP. Each layer is strained to the substrate's lattice and relaxed in r²SCAN+rVV10. Its band edges are HSE06's, plus the shift that spin–orbit coupling gives the valence edge in r²SCAN. A superlattice of the two, relaxed in r²SCAN, lines them up. An alloy's conduction edge is the centre of its lowest unfolded valley. Its valence edge comes from the centre of its cell's three top levels, split again by the standard three-band formula, with its parents' calculated splitting under this strain and the cell's own strength of spin–orbit coupling.", "check_against_measurements": {"summary": "Against 14 measured junctions between families, the barrier for holes missed by 0.38 eV on average and by up to 0.75. Ten have germanium or its tin alloy as one side, six of them from one laboratory, and all ten steps came out too large in size. Only two join a III–V to a II–VI, and both came out about 0.2 eV too small. The other two, with silicon and copper chloride, came out 0.6 eV too small, and silicon-rich layers were left out of these rules after that was seen. Ten were measured on (001), where the offset depends on the interface's make-up, and all were calculated on (110). Barriers for electrons missed by 0.34 on average, their changes were no better than predicting none, and the gaps weren't scored.", "properties": {"barrier for holes": {"bar": "missed, with values 0.38 eV off on average against a bar of 0.34, though its error in a change is 0.17 where predicting no change has 0.49", "least_change_taken_as_resolved": "0.65 eV"}}, "failed": {"barrier for electrons": "an error in a change of 0.34 eV, against a bar of 0.17 and 0.33 for predicting no change"}}, "limits": "The atoms are at rest and the interfaces abrupt. Each layer is taken as coherent and uniform, whether or not it could be grown so. This method's gaps are mostly too small, by up to about 0.3 eV in cubic III–V compounds, 0.5 in cubic II–VI ones and 0.9 in ZnO, so it can close a narrow gap that is really open. Real interfaces between families mix and dope each other, which is left out. Against the centre of the top levels in cells of 256 atoms, in r²SCAN without spin–orbit coupling, an alloy's valence edge was mostly within 0.04 eV, but up to 0.12 too low in alloys of very unlike anions, whose highest, partly localised level lay up to 0.18 above it. The small cell also mixes the valleys, so the conduction edge can lie 0.3 eV above the cell's lowest level, and is then uncertain by about 0.1.", "definition": "A barrier is the step in energy that a carrier meets in passing from the first layer into the second, as the mean of the superlattice's two interfaces. For electrons it is the second layer's conduction edge less the first's, and for holes the first layer's valence edge less the second's.", "barriers_eV": {"HSE06": {"electrons": 0.568, "holes": -1.252}, "HSE06 with spin–orbit coupling": {"electrons": 0.568, "holes": -1.326}}, "alignment_as_calculated": "of type II, with electrons in the first layer and holes in the second, whose edges lie 0.03 eV apart (within the method's error of touching), though its smaller barrier is near enough to zero for the method's error to change the type", "first_layer": {"material": "CdS0.4375Se0.3125Te0.25", "cell": "one special quasirandom structure of 32 atoms", "unstrained_a_by_Vegards_law_A": 6.108, "mean_strain_in_plane_percent": 0.02, "strain_along_growth_axis_percent": -0.17, "mean_tensile_stress_in_plane_GPa": 0.1, "mean_bond_lengths_A": {"Cd–S": 2.559, "Cd–Se": 2.657, "Cd–Te": 2.793}, "band_gap_eV": {"HSE06": 1.499, "HSE06 with spin–orbit coupling": 1.352}, "HSE06_valleys_above_conduction_edge_eV": {"Γ": [0.0], "L": [1.7, 1.69, 1.71, 1.71], "X": [2.25, 2.24, 2.15], "Δ": [2.35, 2.35, 2.29]}, "splitting_of_top_two_valence_bands_from_its_parents_under_this_strain_eV": 0.001, "small_cells_own_highest_level_above_the_valence_edge_eV": 0.14, "structure_before_relaxing": {"cell_A": [[8.639, 0.0, 0.0], [0.0, 12.218, 0.0], [0.0, 0.0, 8.637]], "symbols": ["Cd", "Se", "Cd", "Te", "Cd", "Se", "Cd", "Te", "Cd", "S", "Cd", "Se", "Cd", "Te", "Cd", "Te", "Cd", "S", "Cd", "Se", "Cd", "Se", "Cd", "S", "Cd", "S", "Cd", "S", "Cd", "S", "Cd", "S"], "positions_A": [[0.0, 0.0, 1.08], [0.0, 1.527, 3.239], [2.16, 3.054, 3.239], [2.16, 4.582, 1.08], [0.0, 0.0, 5.398], [0.0, 1.527, 7.558], [2.16, 3.054, 7.558], [2.16, 4.582, 5.398], [0.0, 6.109, 1.08], [0.0, 7.636, 3.239], [2.16, 9.164, 3.239], [2.16, 10.691, 1.08], [0.0, 6.109, 5.398], [0.0, 7.636, 7.558], [2.16, 9.164, 7.558], [2.16, 10.691, 5.398], [4.32, 0.0, 1.08], [4.32, 1.527, 3.239], [6.48, 3.054, 3.239], [6.48, 4.582, 1.08], [4.32, 0.0, 5.398], [4.32, 1.527, 7.558], [6.48, 3.054, 7.558], [6.48, 4.582, 5.398], [4.32, 6.109, 1.08], [4.32, 7.636, 3.239], [6.48, 9.164, 3.239], [6.48, 10.691, 1.08], [4.32, 6.109, 5.398], [4.32, 7.636, 7.558], [6.48, 9.164, 7.558], [6.48, 10.691, 5.398]]}, "structure_after_relaxing": {"cell_A": [[8.639, 0.0, 0.0], [0.0, 12.218, 0.0], [0.0, 0.0, 8.624]], "symbols": ["Cd", "Se", "Cd", "Te", "Cd", "Se", "Cd", "Te", "Cd", "S", "Cd", "Se", "Cd", "Te", "Cd", "Te", "Cd", "S", "Cd", "Se", "Cd", "Se", "Cd", "S", "Cd", "S", "Cd", "S", "Cd", "S", "Cd", "S"], "positions_A": [[-0.083, -0.106, 1.082], [-0.086, 1.487, 3.218], [2.235, 2.781, 3.238], [2.205, 4.589, 1.111], [-0.168, -0.03, 5.388], [-0.1, 1.478, 7.562], [2.152, 2.867, 7.54], [2.198, 4.597, 5.354], [-0.107, 6.136, 1.24], [-0.081, 7.703, 3.238], [2.163, 8.964, 3.16], [2.193, 10.695, 1.13], [-0.154, 6.106, 5.232], [-0.068, 7.685, 7.546], [2.328, 9.115, 7.636], [2.19, 10.695, 5.351], [4.401, -0.013, 1.151], [4.417, 1.483, 3.217], [6.409, 3.081, 3.286], [6.429, 4.577, 1.107], [4.479, 0.064, 5.318], [4.411, 1.48, 7.56], [6.475, 3.17, 7.484], [6.43, 4.599, 5.351], [4.431, 6.3, 1.077], [4.398, 7.687, 3.232], [6.469, 9.209, 3.228], [6.442, 10.676, 1.12], [4.466, 6.262, 5.382], [4.421, 7.68, 7.542], [6.342, 9.37, 7.547], [6.438, 10.667, 5.346]]}}, "second_layer": {"material": "GaSb", "cell": "four atoms", "unstrained_a_by_Vegards_law_A": 6.109, "mean_strain_in_plane_percent": 0.0, "strain_along_growth_axis_percent": 0.0, "mean_tensile_stress_in_plane_GPa": -0.1, "mean_bond_lengths_A": {"Ga–Sb": 2.645}, "band_gap_eV": {"HSE06": 0.815, "HSE06 with spin–orbit coupling": 0.593}, "HSE06_valleys_above_conduction_edge_eV": {"Γ": [-0.0], "L": [0.19, 0.19, 0.19, 0.19], "Δ": [0.55, 0.55, 0.55], "X": [0.6, 0.6, 0.6]}, "r2SCAN_splitting_of_top_two_valence_bands_eV": 0.0, "structure_before_relaxing": {"cell_A": [[4.32, 0.0, 0.0], [0.0, 6.109, 0.0], [0.0, 0.0, 4.32]], "symbols": ["Ga", "Sb", "Ga", "Sb"], "positions_A": [[0.0, 0.0, 1.08], [0.0, 1.527, 3.24], [2.16, 3.054, 3.24], [2.16, 4.582, 1.08]]}, "structure_after_relaxing": {"cell_A": [[4.32, 0.0, 0.0], [0.0, 6.109, 0.0], [0.0, 0.0, 4.32]], "symbols": ["Ga", "Sb", "Ga", "Sb"], "positions_A": [[0.0, 0.0, 1.08], [0.0, 1.527, 3.24], [2.16, 3.054, 3.24], [2.16, 4.582, 1.08]]}}, "superlattice_before_relaxing": {"cell_A": [[8.639, 0.0, 0.0], [0.0, 12.218, 0.0], [0.0, 0.0, 34.526]], "symbols": ["Cd", "Se", "Cd", "Te", "Cd", "Se", "Cd", "Te", "Cd", "S", "Cd", "Se", "Cd", "Te", "Cd", "Te", "Cd", "S", "Cd", "Se", "Cd", "Se", "Cd", "S", "Cd", "S", "Cd", "S", "Cd", "S", "Cd", "S", "Cd", "Se", "Cd", "Te", "Cd", "Se", "Cd", "Te", "Cd", "S", "Cd", "Se", "Cd", "Te", "Cd", "Te", "Cd", "S", "Cd", "Se", "Cd", "Se", "Cd", "S", "Cd", "S", "Cd", "S", "Cd", "S", "Cd", "S", "Ga", "Sb", "Ga", "Sb", "Ga", "Sb", "Ga", "Sb", "Ga", "Sb", "Ga", "Sb", "Ga", "Sb", "Ga", "Sb", "Ga", "Sb", "Ga", "Sb", "Ga", "Sb", "Ga", "Sb", "Ga", "Sb", "Ga", "Sb", "Ga", "Sb", "Ga", "Sb", "Ga", "Sb", "Ga", "Sb", "Ga", "Sb", "Ga", "Sb", "Ga", "Sb", "Ga", "Sb", "Ga", "Sb", "Ga", "Sb", "Ga", "Sb", "Ga", "Sb", "Ga", "Sb", "Ga", "Sb", "Ga", "Sb", "Ga", "Sb", "Ga", "Sb", "Ga", "Sb"], "positions_A": [[8.557, 12.112, 1.082], [8.554, 1.487, 3.218], [2.235, 2.781, 3.238], [2.205, 4.589, 1.111], [8.471, 12.188, 5.388], [8.539, 1.478, 7.562], [2.152, 2.867, 7.54], [2.198, 4.597, 5.354], [8.532, 6.136, 1.24], [8.559, 7.703, 3.238], [2.163, 8.964, 3.16], [2.193, 10.695, 1.13], [8.485, 6.106, 5.232], [8.571, 7.685, 7.546], [2.328, 9.115, 7.636], [2.19, 10.695, 5.351], [4.401, 12.205, 1.151], [4.417, 1.483, 3.217], [6.409, 3.081, 3.286], [6.429, 4.577, 1.107], [4.479, 0.064, 5.318], [4.411, 1.48, 7.56], [6.475, 3.17, 7.484], [6.43, 4.599, 5.351], [4.431, 6.3, 1.077], [4.398, 7.687, 3.232], [6.469, 9.209, 3.228], [6.442, 10.676, 1.12], [4.466, 6.262, 5.382], [4.421, 7.68, 7.542], [6.342, 9.37, 7.547], [6.438, 10.667, 5.346], [8.557, 12.112, 9.706], [8.554, 1.487, 11.842], [2.235, 2.781, 11.861], [2.205, 4.589, 9.735], [8.471, 12.188, 14.012], [8.539, 1.478, 16.186], [2.152, 2.867, 16.164], [2.198, 4.597, 13.978], [8.532, 6.136, 9.864], [8.559, 7.703, 11.862], [2.163, 8.964, 11.783], [2.193, 10.695, 9.753], [8.485, 6.106, 13.856], [8.571, 7.685, 16.17], [2.328, 9.115, 16.26], [2.19, 10.695, 13.975], [4.401, 12.205, 9.775], [4.417, 1.483, 11.841], [6.409, 3.081, 11.91], [6.429, 4.577, 9.731], [4.479, 0.064, 13.941], [4.411, 1.48, 16.184], [6.475, 3.17, 16.108], [6.43, 4.599, 13.975], [4.431, 6.3, 9.701], [4.398, 7.687, 11.855], [6.469, 9.209, 11.852], [6.442, 10.676, 9.743], [4.466, 6.262, 14.006], [4.421, 7.68, 16.166], [6.342, 9.37, 16.171], [6.438, 10.667, 13.969], [0.0, -0.0, 18.327], [0.0, 1.527, 20.487], [2.16, 3.054, 20.487], [2.16, 4.582, 18.327], [0.0, -0.0, 22.647], [0.0, 1.527, 24.807], [2.16, 3.054, 24.807], [2.16, 4.582, 22.647], [0.0, -0.0, 26.967], [0.0, 1.527, 29.126], [2.16, 3.054, 29.126], [2.16, 4.582, 26.967], [0.0, -0.0, 31.286], [0.0, 1.527, 33.446], [2.16, 3.054, 33.446], [2.16, 4.582, 31.286], [0.0, 6.109, 18.327], [0.0, 7.636, 20.487], [2.16, 9.164, 20.487], [2.16, 10.691, 18.327], [0.0, 6.109, 22.647], [0.0, 7.636, 24.807], [2.16, 9.164, 24.807], [2.16, 10.691, 22.647], [0.0, 6.109, 26.967], [0.0, 7.636, 29.126], [2.16, 9.164, 29.126], [2.16, 10.691, 26.967], [0.0, 6.109, 31.286], [0.0, 7.636, 33.446], [2.16, 9.164, 33.446], [2.16, 10.691, 31.286], [4.32, -0.0, 18.327], [4.32, 1.527, 20.487], [6.48, 3.054, 20.487], [6.48, 4.582, 18.327], [4.32, -0.0, 22.647], [4.32, 1.527, 24.807], [6.48, 3.054, 24.807], [6.48, 4.582, 22.647], [4.32, -0.0, 26.967], [4.32, 1.527, 29.126], [6.48, 3.054, 29.126], [6.48, 4.582, 26.967], [4.32, -0.0, 31.286], [4.32, 1.527, 33.446], [6.48, 3.054, 33.446], [6.48, 4.582, 31.286], [4.32, 6.109, 18.327], [4.32, 7.636, 20.487], [6.48, 9.164, 20.487], [6.48, 10.691, 18.327], [4.32, 6.109, 22.647], [4.32, 7.636, 24.807], [6.48, 9.164, 24.807], [6.48, 10.691, 22.647], [4.32, 6.109, 26.967], [4.32, 7.636, 29.126], [6.48, 9.164, 29.126], [6.48, 10.691, 26.967], [4.32, 6.109, 31.286], [4.32, 7.636, 33.446], [6.48, 9.164, 33.446], [6.48, 10.691, 31.286]]}, "superlattice_after_relaxing": {"cell_A": [[8.639, 0.0, 0.0], [0.0, 12.218, 0.0], [0.0, 0.0, 34.526]], "symbols": ["Cd", "Se", "Cd", "Te", "Cd", "Se", "Cd", "Te", "Cd", "S", "Cd", "Se", "Cd", "Te", "Cd", "Te", "Cd", "S", "Cd", "Se", "Cd", "Se", "Cd", "S", "Cd", "S", "Cd", "S", "Cd", "S", "Cd", "S", "Cd", "Se", "Cd", "Te", "Cd", "Se", "Cd", "Te", "Cd", "S", "Cd", "Se", "Cd", "Te", "Cd", "Te", "Cd", "S", "Cd", "Se", "Cd", "Se", "Cd", "S", "Cd", "S", "Cd", "S", "Cd", "S", "Cd", "S", "Ga", "Sb", "Ga", "Sb", "Ga", "Sb", "Ga", "Sb", "Ga", "Sb", "Ga", "Sb", "Ga", "Sb", "Ga", "Sb", "Ga", "Sb", "Ga", "Sb", "Ga", "Sb", "Ga", "Sb", "Ga", "Sb", "Ga", "Sb", "Ga", "Sb", "Ga", "Sb", "Ga", "Sb", "Ga", "Sb", "Ga", "Sb", "Ga", "Sb", "Ga", "Sb", "Ga", "Sb", "Ga", "Sb", "Ga", "Sb", "Ga", "Sb", "Ga", "Sb", "Ga", "Sb", "Ga", "Sb", "Ga", "Sb", "Ga", "Sb", "Ga", "Sb", "Ga", "Sb"], "positions_A": [[8.569, 12.036, 1.017], [8.54, 1.269, 3.256], [2.227, 2.528, 3.177], [2.165, 4.438, 1.103], [8.472, 11.973, 5.424], [8.544, 1.277, 7.579], [2.15, 2.677, 7.497], [2.204, 4.377, 5.285], [8.536, 6.118, 1.075], [8.551, 7.498, 3.226], [2.159, 8.735, 3.1], [2.171, 10.511, 1.068], [8.49, 5.889, 5.213], [8.58, 7.469, 7.527], [2.324, 8.924, 7.579], [2.191, 10.491, 5.284], [4.398, 12.07, 1.055], [4.429, 1.267, 3.209], [6.416, 2.878, 3.246], [6.469, 4.429, 1.069], [4.476, -0.131, 5.325], [4.407, 1.283, 7.56], [6.478, 2.965, 7.451], [6.427, 4.392, 5.319], [4.417, 6.14, 1.136], [4.406, 7.497, 3.307], [6.476, 9.016, 3.19], [6.473, 10.496, 1.041], [4.46, 6.053, 5.434], [4.416, 7.48, 7.57], [6.354, 9.155, 7.515], [6.433, 10.465, 5.318], [8.563, 11.91, 9.724], [8.552, 1.26, 11.877], [2.232, 2.555, 11.848], [2.202, 4.368, 9.721], [8.484, 11.963, 14.064], [8.577, 1.378, 16.191], [2.15, 2.884, 16.332], [2.195, 4.376, 13.962], [8.538, 5.93, 9.855], [8.557, 7.501, 11.856], [2.161, 8.761, 11.743], [2.194, 10.488, 9.713], [8.493, 5.882, 13.839], [8.6, 7.505, 16.154], [2.345, 9.0, 16.328], [2.195, 10.468, 13.952], [4.397, 12.001, 9.774], [4.417, 1.26, 11.858], [6.41, 2.858, 11.863], [6.433, 4.371, 9.7], [4.464, -0.142, 13.984], [4.375, 1.39, 16.196], [6.481, 3.088, 16.133], [6.428, 4.398, 13.911], [4.422, 6.084, 9.72], [4.398, 7.487, 11.864], [6.469, 9.015, 11.811], [6.444, 10.476, 9.707], [4.449, 6.034, 13.996], [4.386, 7.44, 16.21], [6.324, 9.179, 16.154], [6.433, 10.465, 13.933], [-0.02, 0.12, 18.331], [0.01, 1.741, 20.444], [2.172, 3.283, 20.549], [2.183, 4.739, 18.374], [-0.0, 0.208, 22.613], [-0.003, 1.727, 24.787], [2.162, 3.247, 24.842], [2.156, 4.791, 22.702], [-0.001, 0.199, 26.948], [0.002, 1.737, 29.1], [2.16, 3.269, 29.142], [2.161, 4.788, 26.983], [-0.008, 0.209, 31.248], [-0.014, 1.641, 33.444], [2.16, 3.119, 33.343], [2.158, 4.793, 31.305], [-0.01, 6.18, 18.447], [0.008, 7.853, 20.494], [2.165, 9.399, 20.533], [2.178, 10.867, 18.354], [-0.0, 6.322, 22.657], [-0.003, 7.844, 24.82], [2.161, 9.363, 24.851], [2.156, 10.894, 22.699], [-0.001, 6.308, 26.968], [0.002, 7.829, 29.127], [2.161, 9.358, 29.17], [2.162, 10.891, 27.006], [-0.007, 6.326, 31.297], [-0.014, 7.836, 33.45], [2.168, 9.307, 33.433], [2.16, 10.906, 31.319], [4.331, 0.163, 18.366], [4.312, 1.74, 20.491], [6.472, 3.249, 20.531], [6.462, 4.722, 18.357], [4.321, 0.19, 22.638], [4.324, 1.724, 24.8], [6.478, 3.259, 24.838], [6.483, 4.787, 22.677], [4.321, 0.203, 26.964], [4.317, 1.739, 29.114], [6.479, 3.259, 29.167], [6.478, 4.784, 26.999], [4.328, 0.204, 31.255], [4.33, 1.637, 33.451], [6.474, 3.168, 33.445], [6.481, 4.785, 31.341], [4.339, 6.274, 18.281], [4.31, 7.847, 20.435], [6.473, 9.363, 20.516], [6.453, 10.851, 18.346], [4.32, 6.31, 22.609], [4.324, 7.841, 24.783], [6.48, 9.374, 24.842], [6.484, 10.89, 22.672], [4.321, 6.314, 26.946], [4.317, 7.825, 29.122], [6.478, 9.348, 29.174], [6.478, 10.889, 27.01], [4.326, 6.321, 31.299], [4.335, 7.82, 33.467], [6.473, 9.35, 33.485], [6.48, 10.899, 31.325]]}, "run_times": ["r²SCAN+rVV10 relaxation of a strained layer in VASP, 2 runs (4 to 32 atoms): 118 to 1,838 s each on 16 vCPUs (AMD EPYC, Intel Xeon).", "r²SCAN and HSE06 levels of a strained layer in VASP, 2 runs (4 to 32 atoms): 167 to 1,945 s each on 16 vCPUs (AMD EPYC, Intel Xeon).", "r²SCAN levels of a strained layer, without and with spin–orbit coupling, in VASP, 2 runs (4 to 32 atoms): 142 to 835 s each on 16 vCPUs (AMD EPYC).", "r²SCAN relaxation of the superlattice in VASP (128 atoms): 3,748 s on 60 vCPUs (Intel Xeon)."]}